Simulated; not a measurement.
{"formula": "Sr2IrGa3", "space_group": "P6_3/mmc", "property": "electric field gradients and quadrupole couplings", "method": {"name": "r²SCAN", "program": "dft", "known_error": "These runs use's own PAW data, which differ from the ground state's."}, "notes": ["The gradients are for atoms at rest. Vzz is the tensor's principal value of largest size. A coupling is the size of eQVzz/h, for the isotope's tabulated quadrupole moment Q (Stone, IAEA, INDC(NDS)-0833, 2021).", "Spin–orbit coupling is left out, which can move the gradients at and beside Ir. In our tests it moved some heavy elements' by next to nothing, and Bi's in Bi₂Se₃ by over half."], "caution": "Some of these results are doubtful; see the notes after them.", "structure": {"cell": {"a": 5.792, "c": 8.75}, "sites": [["Sr", "4f", "1/3", "2/3", 0.0496], ["Ir", "2a", 0, 0, 0], ["Ga", "6h", 0.8464, 0.6928, 0.25]], "relaxed_in": "r²SCAN", "starting_structure": "a calculated one from the Alexandria database"}, "values": {"sites": {"Sr": {"Vzz_1e21_V_per_m2": 5.2, "asymmetry": 0.0, "isotope": "87Sr", "quadrupole_coupling_size_MHz": 38.4, "highest_NQR_line_MHz": 6.39}, "Ir": {"Vzz_1e21_V_per_m2": -8.58, "asymmetry": 0.0, "Vzz_axis": "along c", "isotope": "191Ir", "quadrupole_coupling_size_MHz": 169, "highest_NQR_line_MHz": 84.6}, "Ga": {"Vzz_1e21_V_per_m2": -9.72, "asymmetry": 0.25, "isotope": "69Ga", "quadrupole_coupling_size_MHz": 40.2, "highest_NQR_line_MHz": 20.3}}}, "ground_state": {"method": "r²SCAN", "program": "dft", "energy_above_hull_meV_per_atom": 35, "magnetic_order": "none"}, "notes_on_the_results": {"notes": ["At Ir, a coarser mesh of k-points changes the gradient by 6%.", "By Löwdin's projections in the DFT code, Ir's d orbitals hold 8.04 electrons, and dxy + dx²−y² − (dxz + dyz)/2 − dz² is +0.19, with z along the axis of Vzz. These counts move charge from anions to cations, so they compare only between sites with like neighbours, and to about 0.03 electron. A positive imbalance makes Vzz more positive, but uneven p orbitals, which aren't counted, often outweigh it.", "The gradient at Ir is less sure than the known error says.", "At Sr and Ga, a coarser mesh of k-points may change the gradient by up to a quarter, or by 0.04 × 10²¹ V/m² where it is small."]}, "run_times": {"this_property": ["r²SCAN single point with electric field gradients (12 atoms, 968 k-points): 71 s on 4 vCPUs (Intel Xeon).", "r²SCAN single point with electric field gradients on a coarser k-mesh as a check (12 atoms, 486 k-points): 18 s on 4 vCPUs (Intel Xeon).", "r²SCAN single point (12 atoms, 486 k-points): 34 s on 4 vCPUs (AMD EPYC).", "Together these used 8.2 vCPU-minutes."]}}